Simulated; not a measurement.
{"formula": "CoInPaS3", "space_group": "Cmcm", "property": "Bader charges", "method": {"name": "r²SCAN, with Bader's analysis of the density", "program": "our DFT code", "known_error": "In our tests on over 100 crystals, our DFT code's and VASP's mean charges of an element differed by 0.01 e in the median, and by about 0.3 e at most, in perchlorates, where our DFT code's match a calculation with all the electrons."}, "notes": ["A Bader charge is not an oxidation state: in a salt it's usually smaller, and in an alloy it also counts how the atoms share the space.", "Our own script averages the atoms' charges, and gives any maximum of the density on a bond between two like atoms of a non-metal or metalloid to those atoms.", "Electrons between the atoms, as in an electride, count as an atom's unless the density has a maximum there.", "The values leave out spin–orbit coupling.", "The remaining notes are on the crystal's structure and ground state.", "Few compounds of Pa have been made, so a missing competing phase is likelier than usual.", "A partly filled 5f shell has several states in r²SCAN, and a calculation can end in one that is up to 0.1 eV per atom above the lowest, with another gap and another ranking of the magnetic orders. In our tests, r²SCAN's volumes for metals with moments on uranium, plutonium or americium ran from 6% too small to 15% too large.", "The ground state's moments on protactinium are the spins alone, without the orbital moments that spin–orbit coupling brings. The real moments on protactinium, and their order, may be quite different, and in many such metals they vanish.", "DFT can miss strong correlation in the 5f bands of protactinium, so the real states at the Fermi level may be quite different.", "Without a U, r²SCAN can turn an insulating sulfide or selenide with moments into a metal, as r²SCAN did GaV₄S₈ in our tests, though most such metals had no gap in HSE06 either.", "r²SCAN can give a metal moments that are too large, or that the real one lacks, and can choose the wrong order.", "r²SCAN puts the magnetic metals Cr, Fe and Co too low in energy beside many of their compounds, so this crystal's energy above the hull may be too high."], "caution": "The crystal's structure or ground state is in some doubt; see the notes after the results.", "structure": {"cell": {"a": 3.755, "b": 14.629, "c": 10.053}, "sites": [["Co", "4c", 0, 0.4675, 0.25], ["In", "4c", 0, 0.7521, 0.25], ["Pa", "4a", 0, 0, 0], ["S", "4c", 0, 0.0639, 0.25], ["S", "8f", 0, 0.374, 0.0687]], "relaxed_in": "r²SCAN", "starting_structure": "a calculated one from the Alexandria database"}, "values": {"mean_charges_e": {"Co": 0.46, "In": 0.73, "Pa": 2.1, "S": -1.1}, "mean_basin_volumes_Å3": {"Co": 12.8, "In": 28.0, "Pa": 18.9, "S": 26.1}}, "ground_state": {"method": "r²SCAN", "program": "our DFT code", "energy_above_hull_meV_per_atom": 77, "magnetic_order": "ferrimagnetic", "kind_of_order_is_decided_in_this_method": false}, "notes_on_the_results": {"notes": ["The remaining notes are on the crystal's structure and ground state.", "The magnetic order is undecided, since the lowest states are too close to rank with confidence."]}, "run_times": {"this_property": ["Our DFT code, r²SCAN single point with Bader charges (12 atoms, 432 k-points, spin-polarised): 1.7 min on 16 vCPUs (Intel Xeon)."]}}